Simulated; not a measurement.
{"material": "amorphous Sb₂₈Si₂₇Se₃₅Te₁₀", "nominal_atomic_percent": {"Sb": 28.0, "Se": 35.0, "Si": 27.0, "Te": 10.0}, "how_its_cells_were_made": "A learned potential (a NEP) cooled 6 melts of about 100 atoms (starting temperature 1200 K) at 0.7 K/ps, under 0.3 GPa, and another, PET-MAD, annealed them. VASP, in r²SCAN+rVV10 without spin, then relaxed each glass's atoms and volume at 0 K. The melts were cooled under a load, which was chosen to bring six trial glasses near their measured densities. So fast a quench leaves more disorder than a real glass has, and the composition may really crystallise or unmix.", "cell": "Number 3 of 6. One cell's values scatter about the glass's.", "atoms_in_the_cell": {"Sb": 28, "Se": 35, "Si": 27, "Te": 10}, "structure": {"method": "A learned potential's quench, last relaxed in r²SCAN+rVV10 by our DFT code.", "cubic_cell_side_angstrom": 14.45, "positions_angstrom": {"Sb": [[10.07, 2.86, 1.73], [11.68, 5.1, 0.51], [0.42, 6.73, 4.43], [7.48, 10.38, 4.0], [9.11, 13.96, 1.78], [11.13, 7.14, 2.59], [14.39, 7.08, 7.3], [11.33, 10.5, 14.32], [12.68, 2.36, 13.44], [11.59, 7.43, 6.67], [2.16, 11.78, 9.91], [3.16, 1.91, 0.06], [3.19, 9.15, 1.68], [6.79, 8.1, 2.21], [9.76, 2.05, 8.93], [9.24, 13.58, 12.08], [4.85, 6.9, 4.0], [8.58, 1.85, 6.24], [13.2, 4.53, 10.65], [13.69, 9.14, 3.39], [10.6, 13.36, 4.19], [12.33, 10.05, 5.71], [1.94, 9.6, 7.37], [1.91, 9.2, 4.37], [13.55, 4.25, 7.79], [12.63, 10.84, 11.7], [10.52, 5.7, 10.73], [8.05, 13.42, 5.59]], "Se": [[2.86, 4.61, 9.18], [2.58, 4.48, 5.6], [8.86, 9.77, 7.65], [7.66, 10.55, 0.02], [11.92, 5.76, 4.65], [14.24, 11.91, 8.76], [5.07, 7.92, 9.38], [1.91, 0.49, 9.35], [6.94, 5.36, 11.41], [14.02, 4.66, 1.77], [7.8, 8.97, 11.27], [0.54, 1.61, 3.97], [6.46, 4.71, 0.57], [1.47, 9.17, 10.25], [12.99, 0.41, 10.83], [1.07, 8.91, 0.11], [1.76, 13.2, 1.56], [8.52, 6.39, 5.37], [4.39, 10.37, 12.06], [5.3, 0.57, 2.56], [6.66, 3.45, 3.87], [9.29, 6.94, 13.99], [11.24, 8.18, 9.97], [13.28, 11.7, 1.14], [3.44, 6.7, 12.4], [13.33, 1.03, 1.12], [1.48, 12.84, 12.32], [5.62, 13.67, 13.66], [0.71, 12.75, 5.19], [5.4, 8.55, 5.94], [4.31, 0.91, 6.31], [10.51, 12.9, 8.63], [13.05, 0.7, 7.25], [3.06, 4.12, 1.45], [5.93, 4.7, 7.29]], "Si": [[14.17, 14.17, 9.02], [6.87, 3.07, 11.63], [1.63, 3.57, 7.52], [13.67, 13.16, 12.27], [3.78, 5.48, 7.27], [1.23, 4.84, 0.26], [7.48, 11.92, 1.87], [9.48, 9.65, 9.88], [0.44, 0.43, 5.94], [10.42, 11.72, 10.63], [10.51, 12.98, 14.26], [7.25, 12.18, 12.91], [8.55, 12.05, 7.78], [6.52, 5.34, 5.18], [3.96, 14.27, 4.3], [6.47, 10.85, 11.15], [3.56, 8.5, 10.98], [8.03, 5.24, 13.44], [8.0, 4.42, 2.27], [8.67, 6.54, 3.08], [1.73, 14.11, 3.65], [3.55, 11.76, 2.04], [1.43, 6.89, 13.51], [2.18, 1.29, 7.2], [5.45, 12.97, 1.4], [3.82, 7.83, 7.44], [12.76, 13.62, 14.39]], "Te": [[4.39, 2.58, 12.06], [10.82, 2.23, 4.57], [13.76, 6.98, 12.16], [10.35, 10.5, 3.63], [9.71, 4.77, 8.21], [6.26, 12.2, 9.01], [7.01, 1.67, 9.58], [4.33, 11.78, 4.5], [9.07, 2.89, 12.99], [0.99, 3.03, 12.82]]}}, "density": {"method": "The volume that VASP's r²SCAN+rVV10 gave after the learned potential's quench.", "known_error": "It was about 4% under the measured density in 32 chalcogenide glasses and films.", "g_per_cm3": 4.52}, "thermal_conductivity": {"method": "Calculated by the harmonic theory of Allen and Feldman, in r²SCAN+rVV10 without spin, by our plane-wave PAW DFT code. That relaxed the cell's atoms again at its volume, to 0.003 eV/Å, and found its force constants by perturbation theory, at 300 eV and Γ. They were interpolated to 4×4×4 wavevectors. The long-ranged forces of the Born charges are left out in this cell, where the filled and empty levels at that k-point, which may be a defect's, lie within 0.5 eV, and the levels there are smeared by 0.05 eV. A mode's diffusivity sums its couplings to the others by the heat flux, and we gave that sum's delta function a Gaussian's standard deviation of 0.42 meV, which is four spacings of the lower half of the modes. The modes have Bose–Einstein statistics, and the structure is frozen at every temperature. Anharmonicity, the long free paths of sound waves, any electrons' heat and a film's interfaces are left out.", "known_error": "It usually reads low, and it failed its check on changes. For about 35 chalcogenide glasses and films at room temperature, it gave a median of about 0.75 of the measured value, and 0.6 to 1.15 for eight in ten. Most bulk selenides read about 0.7, as did Ge₂Sb₂Te₅, the best-measured film, while one laboratory's films and two Te-rich glasses mostly read high. It followed the changes among bulk Ge–Ga–Se glasses, but among like tellurides it did worse than assuming none. Other temperatures are unchecked, and many such glasses soften or crystallise below 600 K.", "at_300_k_w_per_m_k": 0.146, "along_x_y_and_z_at_300_k_w_per_m_k": [0.145, 0.132, 0.161], "by_temperature_w_per_m_k": {"100 K": 0.132, "150 K": 0.139, "200 K": 0.143, "250 K": 0.145, "300 K": 0.146, "400 K": 0.147, "500 K": 0.148, "600 K": 0.148}}, "run_times": ["r²SCAN+rVV10 relaxation, perturbation theory and Allen–Feldman sums in our DFT code (100 atoms): 896 s on 16 vCPUs (AMD EPYC)."]}